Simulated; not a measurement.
{"material": "amorphous Ge₁₉Se₄₉S₃₂", "nominal_atomic_percent": {"Ge": 19.0, "S": 32.0, "Se": 49.0}, "how_its_cells_were_made": "A learned potential (a NEP) cooled 6 melts of about 100 atoms (starting temperature 1200 K) at 0.7 K/ps, under 0.3 GPa, and another, PET-MAD, annealed them. VASP, in r²SCAN+rVV10 without spin, then relaxed each glass's atoms and volume at 0 K. The melts were cooled under a load, which was chosen to bring six trial glasses near their measured densities. So fast a quench leaves more disorder than a real glass has, and the composition may really crystallise or unmix.", "cell": "Number 3 of 6. One cell's values scatter about the glass's.", "atoms_in_the_cell": {"Ge": 19, "S": 32, "Se": 49}, "structure": {"method": "A learned potential's quench, last relaxed in r²SCAN+rVV10 by our DFT code.", "cubic_cell_side_angstrom": 14.439, "positions_angstrom": {"Ge": [[13.9, 10.98, 11.53], [0.95, 5.76, 0.36], [9.46, 3.93, 6.78], [6.99, 8.29, 10.47], [9.88, 8.82, 10.22], [3.93, 7.12, 11.09], [9.38, 1.43, 13.27], [13.81, 2.9, 1.67], [14.34, 0.92, 4.19], [4.29, 4.94, 13.9], [6.53, 1.86, 7.25], [8.81, 9.86, 1.21], [9.08, 2.04, 9.83], [0.34, 1.16, 7.22], [10.14, 6.77, 6.38], [8.17, 7.37, 3.34], [8.51, 13.32, 1.18], [6.64, 3.18, 0.05], [1.83, 10.07, 9.89]], "S": [[12.66, 9.65, 4.89], [0.4, 11.49, 3.32], [14.17, 10.94, 5.25], [4.64, 4.12, 6.22], [2.03, 13.35, 9.58], [5.68, 9.34, 6.44], [11.96, 2.16, 2.73], [10.84, 4.91, 5.33], [8.26, 3.92, 10.75], [8.68, 7.88, 11.89], [1.12, 1.8, 2.52], [6.09, 11.38, 6.58], [5.39, 3.63, 8.06], [6.84, 5.93, 4.42], [13.55, 3.89, 9.89], [13.55, 2.71, 13.93], [1.6, 10.53, 12.05], [2.41, 14.22, 14.4], [7.05, 8.96, 2.25], [6.48, 5.26, 13.65], [1.12, 12.67, 0.33], [7.15, 1.38, 13.28], [12.51, 0.2, 3.08], [7.36, 11.76, 5.05], [9.8, 11.94, 8.61], [0.81, 7.73, 13.78], [10.17, 0.75, 11.31], [11.3, 11.89, 7.18], [5.82, 6.46, 10.1], [9.61, 11.68, 2.25], [10.25, 0.06, 0.36], [8.58, 5.79, 7.65]], "Se": [[13.52, 7.64, 12.37], [3.2, 6.29, 1.08], [3.35, 9.34, 3.6], [10.76, 2.69, 8.3], [10.65, 11.1, 10.46], [11.44, 7.11, 9.74], [12.43, 9.64, 12.9], [5.9, 4.67, 2.91], [13.2, 0.15, 8.68], [10.68, 8.36, 1.3], [0.32, 5.69, 9.51], [8.25, 10.51, 13.45], [2.64, 7.93, 9.25], [3.57, 9.04, 5.93], [3.83, 13.49, 12.87], [7.33, 0.61, 9.08], [9.95, 3.67, 13.85], [13.62, 2.58, 5.7], [4.96, 0.6, 5.97], [14.0, 10.38, 9.24], [13.42, 13.28, 11.89], [13.49, 13.24, 14.24], [11.86, 7.94, 7.6], [3.14, 11.67, 8.69], [4.49, 8.65, 12.81], [1.26, 14.07, 5.63], [8.17, 9.03, 8.58], [8.04, 2.48, 5.56], [5.5, 10.01, 11.17], [13.92, 5.24, 2.14], [9.56, 6.33, 1.73], [0.62, 2.33, 10.44], [11.77, 13.99, 6.86], [9.36, 8.54, 5.03], [2.59, 11.56, 3.5], [0.87, 3.92, 13.24], [7.7, 3.26, 2.18], [3.37, 2.38, 5.74], [7.04, 14.43, 2.73], [6.09, 12.36, 3.29], [3.15, 5.0, 11.81], [0.82, 5.32, 7.18], [7.04, 12.45, 14.0], [13.49, 7.63, 4.32], [1.95, 2.37, 8.48], [3.41, 0.11, 10.82], [4.32, 2.74, 0.31], [10.2, 4.47, 11.64], [0.84, 7.21, 5.82]]}}, "density": {"method": "The volume that VASP's r²SCAN+rVV10 gave after the learned potential's quench.", "known_error": "It was about 4% under the measured density in 32 chalcogenide glasses and films.", "g_per_cm3": 3.46}, "thermal_conductivity": {"method": "Calculated by the harmonic theory of Allen and Feldman, in r²SCAN+rVV10 without spin, by our plane-wave PAW DFT code. That relaxed the cell's atoms again at its volume, to 0.003 eV/Å, and found its force constants by perturbation theory, at 300 eV and Γ. They were interpolated to 4×4×4 wavevectors, with the long-ranged forces of the Born charges. A mode's diffusivity sums its couplings to the others by the heat flux, and we gave that sum's delta function a Gaussian's standard deviation of 0.48 meV, which is four spacings of the lower half of the modes. The modes have Bose–Einstein statistics, and the structure is frozen at every temperature. Anharmonicity, the long free paths of sound waves, any electrons' heat and a film's interfaces are left out.", "known_error": "It usually reads low, and it failed its check on changes. For about 35 chalcogenide glasses and films at room temperature, it gave a median of about 0.75 of the measured value, and 0.6 to 1.15 for eight in ten. Most bulk selenides read about 0.7, as did Ge₂Sb₂Te₅, the best-measured film, while one laboratory's films and two Te-rich glasses mostly read high. It followed the changes among bulk Ge–Ga–Se glasses, but among like tellurides it did worse than assuming none. Other temperatures are unchecked, and many such glasses soften or crystallise below 600 K.", "at_300_k_w_per_m_k": 0.115, "along_x_y_and_z_at_300_k_w_per_m_k": [0.104, 0.118, 0.121], "by_temperature_w_per_m_k": {"100 K": 0.103, "150 K": 0.109, "200 K": 0.112, "250 K": 0.114, "300 K": 0.115, "400 K": 0.116, "500 K": 0.116, "600 K": 0.116}}, "dielectric_response": {"method": "Perturbation theory in r²SCAN+rVV10 by our DFT code, on one shifted k-point, with the ions' part from the harmonic modes at Γ. One soft mode can dominate that part in a cell.", "known_error": "These weren't checked against measurements, and defect levels in a quenched cell's gap can inflate them. In 99 chalcogenide cells the electronic constant was a median 6% above that of a method in VASP, and the static one 9%.", "electronic_dielectric_constant": 5.31, "static_dielectric_constant": 6.48, "mean_born_charges_e": {"Ge": 2.34, "S": -0.72, "Se": -0.43}}, "run_times": ["r²SCAN+rVV10 relaxation, perturbation theory with a field and Allen–Feldman sums in our DFT code (100 atoms): 865 s on 16 vCPUs (AMD EPYC)."]}